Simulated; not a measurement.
{"formula": "Ba6PdAg", "space_group": "P-31c", "property": "magnetic ground state among collinear orders", "method": {"name": "r²SCAN", "program": "dft", "known_error": "On metals with no moment on V to Ni or in an f shell in our tests, it told rightly whether a magnet has a net moment or is an antiferromagnet in 4 of 7, gave moments to 7 of 18 that have no magnetic order, and made weak magnets' moments several times too large. Its competing phases and elements may have used any of our builds. Put on one zero, their energies agreed within 0.13 meV per atom in nine of ten, but about one magnetic run in fifty ended in another state."}, "notes": ["The moments are spins alone, and a site's is that within a sphere whose radius is about 0.4 of its atom's shortest bond.", "r²SCAN can give a metal moments that are too large, or that the real one lacks, and can choose the wrong order."], "caution": "Some of these results are doubtful; see the notes after them.", "values": {"magnetic_order": "ferromagnetic", "kind_of_order_is_decided_in_this_method": false, "net_moment_μB_per_formula_unit": 0.36, "magnetisation_T": 0.01, "site_moments_μB": {"Ag": -0.04}, "spin_polarisation_at_fermi_level_percent": -5, "list_of_orders": [{"order": "parallel spins", "energy_meV_per_magnetic_atom": 0}, {"order": "no moments", "energy_meV_per_magnetic_atom": 62}]}, "structure": {"cell": {"a": 8.02, "c": 15.393}, "sites": [["Ba", "12i", 0.0002, 0.3228, 0.6209], ["Pd", "2b", 0, 0, 0], ["Ag", "2c", "1/3", "2/3", 0.25]], "relaxed_in": "r²SCAN", "starting_structure": "a calculated one from the Alexandria database"}, "ground_state": {"method": "r²SCAN", "program": "dft", "energy_above_hull_meV_per_atom": 14}, "notes_on_the_results": {"notes": ["By their coarse meshes of k-points, the list's energies can be several meV off.", "The polarisation is averaged over about 0.1 eV, and is negative since it favours the minority spin.", "The magnetic order is undecided, since no order with opposed spins was tried. The values are for parallel spins.", "This is the lowest state found from two collinear starts. The list's distances and energies, per Ag, are from rougher runs with fewer k-points, on the structure relaxed from parallel spins. With the two compared states relaxed and with the full k-points, the best other state lies 51 meV per Ag higher. Most of the moment lies outside the spheres of the atoms that count as magnetic, so these energies aren't couplings between those atoms' spins."]}}